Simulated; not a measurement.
{"formula": "Sr2CdSnCl8", "space_group": "P2/m", "property": "refractive index and optical absorption", "method": {"name": "r²SCAN+rVV10 by independent particles, moved to HSE06's gap, without excitons, local fields, phonons or spin–orbit coupling", "program": "dft", "known_error": "In our tests on 54 crystals with direct gaps over 1.2 eV, it missed the refractive index measured below the gap by 3% on average, while Abbe numbers were about a quarter too high, and absorption near the edge was often only half the measured."}, "notes": ["The onsets rest on HSE06's gap, which is too narrow in such halides, and leave out excitons, which lower a real edge and so take back part of that error. In our tests on five, that gap lay from 1.5 eV under the measured edge of absorption to 0.3 above it.", "Coordinates of k are in the reciprocal axes of the conventional cell.", "The remaining notes are on the crystal's structure and ground state.", "The gap of a halide in r²SCAN+rVV10 is typically 25 to 35% too narrow, by our tests."], "caution": "Some of these results are doubtful; see the notes after them.", "structure": {"cell": {"a": 6.34, "b": 8.587, "c": 6.481, "beta": 90.55}, "sites": [["Sr", "2i", 0, 0.2434, 0], ["Cd", "1g", 0.5, 0, 0.5], ["Sn", "1h", 0.5, 0.5, 0.5], ["Cl", "2m", 0.2616, 0, 0.165], ["Cl", "2n", 0.2497, 0.5, 0.1426], ["Cl", "4o", 0.2678, 0.2336, 0.641]], "relaxed_in": "r²SCAN+rVV10", "starting_structure": "a calculated one from the Alexandria database"}, "values": {"refractive_index_at_long_wavelengths": 1.82, "electronic_permittivity": 3.3, "refractive_index_at_589_nm": 1.86, "refractive_index_at_589_nm_by_polarisation": {"at 43° from a": 1.83, "at 43° from c": 1.86, "along b": 1.9}, "birefringence_at_long_wavelengths": 0.069, "birefringence_at_589_nm": 0.074, "abbe_number": 25, "onset_of_direct_absorption_at_1_per_μm_eV": 4.37, "onset_above_band_gap_eV": 0.24, "onset_of_direct_absorption_at_10_per_μm_eV": 4.57, "direct_absorption_at_589_nm_per_μm": 0, "efficiency_of_an_ideal_solar_cell_0.5_μm_thick_by_direct_absorption_percent": 0.0}, "ground_state": {"method": "r²SCAN+rVV10", "program": "dft", "energy_above_hull_meV_per_atom": 75, "magnetic_order": "none"}, "notes_on_the_results": {"notes": ["Every transition is moved up by 0.64 eV, which makes the least direct gap 4.33 eV, as in HSE06. The band gap in HSE06 is 4.13 eV, and without phonons nothing is absorbed between the two.", "The transition across r²SCAN+rVV10's least direct gap, at the zone-boundary point k = (0.5, 0, 0), is weak: its Kane energy 2|p|²/m is 0.53 eV, as a mean over polarisations. The first transition at that point whose mean Kane energy is 1 eV or more lies 0.87 eV higher.", "Some polarisation reaches 1 per μm at 4.33 eV, and at 4.70 eV all of them do, a spread of 0.37 eV. The first polarisation lies at 21° from a and the last along b, 90° apart.", "Up to 11 eV, the mean ε₂, smoothed by 0.1 eV, has peaks of 2.0 at 4.8 eV, 2.7 at 5.4 eV and 3.8 at 7.6 eV.", "Spin–orbit coupling, which is left out, narrows the least direct gap by 0.06 eV, and may move the onsets by as much."]}, "run_times": {"this_property": ["HSE06 single point with band energies (12 atoms, 16 k-points, bands at 5 k-points): 22 s on 16 vCPUs (Intel Xeon).", "r²SCAN+rVV10 single point with independent-particle optics (12 atoms, 54 k-points, 128 bands, k·p interpolation between the k-points): 92 s on 4 vCPUs (Intel Xeon).", "r²SCAN+rVV10 single point with independent-particle optics (12 atoms, 54 k-points, 1 k-point for the optics, 41 empty bands): 45 s on 4 vCPUs (Intel Xeon).", "Together these used 15 vCPU-minutes."]}}